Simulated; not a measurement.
{"formula": "SrPdIn", "space_group": "Pnma", "property": "orbital make-up of the electronic states", "method": {"name": "r²SCAN, with Löwdin's projections of the states", "program": "our DFT code", "known_error": "In our tests on 61 crystals, our DFT code and VASP agreed within 0.05 eV on a centre and 1 point on a share nine times in ten, but another choice of orbitals often changes a share by 10 to 60% of itself, and typically moves a centre by 0.1 eV, or by 0.3 for an early metal's d and 0.7 for a metal's p."}, "notes": ["Our DFT code projects the states on free atoms' orbitals, made orthogonal by Löwdin's method, and our own script averages over energy, so counts and shares are approximate.", "A shell's centre is the mean energy of the middle 80% of its filled states, over all its element's atoms, and its marks are the means around their 10% and 90% points. Its count includes its share of the bonds, so a formally empty shell has one too.", "Energies are from the Fermi level, and states are counted down to −12 eV, or −17 for In 5s and In 5p. A shell may have gaps between its marks, so its centre is a mean and needn't be a level. Weight in a distant band can pull a mark far out, and the centre too.", "Densities of states are of both spins, and are converged to about 5%, except beside narrow peaks and in dips. Those at the Fermi level are averaged over about 0.1 eV, so beside a steep edge they take in its tail.", "The rest of the states lies in shells that aren't named, such as most elements' outer s, or in no orbital, as between the atoms. Most metals' empty p shells aren't projected on, so their neighbours' counts and shares take in part of that weight.", "The empty d shell of Sr is projected on for the shares, and not for the counts.", "The d shell of Sr is wide enough to take in part of the neighbours' states, so its weight at the Fermi level can be too high.", "These states are calculated without spin–orbit coupling, which would split In 5p."], "values": {"filled_shells": {"Pd 4d": {"electrons_per_atom": 9.5, "centre_eV": -2.86, "lower_mark_eV": -3.5, "upper_mark_eV": -2.2}, "In 5s": {"electrons_per_atom": 1.4, "centre_eV": -5.41, "lower_mark_eV": -7.2, "upper_mark_eV": -1.4}, "In 5p": {"electrons_per_atom": 2.4, "centre_eV": -2.08, "lower_mark_eV": -4.5, "upper_mark_eV": -0.2}}, "states_at_the_fermi_level_per_eV_per_atom": 0.49, "mean_states_per_eV_per_atom_in_ranges_from_the_fermi_level": {"−1.5 to 0 eV": 0.44, "−0.3 to 0 eV": 0.59, "0 to 0.3 eV": 0.45, "0 to 1.5 eV": 0.46}, "shares_at_the_fermi_level_percent": {"In 5p": 47, "Sr 4d": 27, "Pd 4d": 13, "In 5s": 3, "the rest": 10}, "states_at_the_fermi_level_per_eV_per_atom_of_its_element": {"Sr 4d": 0.39, "Pd 4d": 0.19, "In 5s": 0.049, "In 5p": 0.69}}, "structure": {"cell": {"a": 7.654, "b": 4.538, "c": 8.606}, "sites": [["Sr", "4c", 0.0335, 0.25, 0.1789], ["Pd", "4c", 0.2784, 0.25, 0.877], ["In", "4c", 0.1439, 0.25, 0.5627]], "relaxed_in": "r²SCAN", "starting_structure": "a calculated one from the Materials Project"}, "ground_state": {"method": "r²SCAN", "program": "our DFT code", "energy_above_hull_meV_per_atom": 0, "magnetic_order": "none"}, "notes_on_the_results": {"notes": ["Within 1.5 eV of the Fermi level the density of states, per eV and atom and averaged over about 0.1 eV, is highest (0.62) at −0.25 eV. Within 1.5 eV of the Fermi level it is lowest (0.28) at −1.05 eV."]}, "run_times": {"this_property": ["Our DFT code, r²SCAN single point with density of states, 2 runs (12 atoms, 160 k-points, 1,080-point k-mesh for the density of states): 27 to 36 s each on 16 vCPUs (AMD EPYC).", "Of these, the runs added for the analysis of the shells used 9.6 vCPU-minutes.", "Of these, the runs added for the analysis of the Fermi level used 7.2 vCPU-minutes."]}}